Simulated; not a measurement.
{"formula": "YPdGa5", "space_group": "P4/mmm", "property": "relaxed structure and formation energy", "method": {"name": "r²SCAN", "program": "dft", "known_error": "On alloys and other crystals with few anions or none in our tests, it missed measured formation enthalpies by 0.05 eV per atom and volumes by 1.5% on average. Its competing phases and elements may have used one too. Put on one zero, their energies agreed within 0.13 meV per atom in nine of ten, but about one magnetic run in fifty ended in another state."}, "notes": ["A learned potential took the relaxation's first steps, and DFT finished it. No distortion of lower symmetry was looked for, except any that an order of spins or orbitals brings, so the crystal may be unstable against one.", "The hull is built from a list of measured and predicted phases of these elements, in the same method. Most of those were relaxed by a learned potential and then loosely by DFT, which in a few left the potential's cell as it was.", "In our tests the cohesive energies of 22 transition metals missed by 0.4 eV per atom on average, and a compound carries its elements' errors in proportion.", "The states at the Fermi level are averaged over about 0.1 eV.", "A label such as Ga1 counts that element's sites, in the structure's order.", "Our list of phases has no other structure of this formula, so none was compared."], "values": {"formation_energy_eV_per_atom": -0.525, "energy_above_hull_meV_per_atom": 25, "cohesive_energy_eV_per_atom": 3.73, "band_gap_eV": 0.0, "states_at_fermi_level_per_eV_per_atom": 0.34, "unenhanced_sommerfeld_coefficient_mJ_per_K2_per_mol_of_atoms": 0.8, "density_g_per_cm3": 7.02, "volume_Å3_per_atom": 18.37, "magnetic_order": "none", "dimensions_of_bonding": 3, "is_polar": false, "nearest_neighbours_Å": {"Pd–Ga": 2.57, "Ga–Ga": 2.74, "Y–Ga": 2.97}, "neighbours": {"Y": "12 Ga (8 at 2.97 and 4 at 3.08 Å)", "Pd": "8 Ga at 2.57 Å [cube]", "Ga1": "8 Ga at 2.97 Å and 4 Y at 3.08 Å [cuboctahedron]", "Ga2": "2 Pd at 2.57 Å, 7 Ga (1 at 2.74, 2 at 2.97 and 4 at 3.08 Å) and 2 Y at 2.97 Å"}, "shortest_distances_of_other_pairs_Å": {"Y–Pd": 3.4}, "lowest_mixture_of_other_formulas": [{"formula": "Y4Pd3Ga16", "space_group": "P4/mmm", "share_of_atoms": 0.689, "formation_energy_eV_per_atom": -0.608, "structure_is_from": "Alexandria"}, {"formula": "Y2PdGa12", "space_group": "P4/nbm", "share_of_atoms": 0.173, "formation_energy_eV_per_atom": -0.422, "structure_is_by_analogy": true}, {"formula": "Pd3Ga7", "space_group": "Im-3m", "share_of_atoms": 0.138, "formation_energy_eV_per_atom": -0.418, "structure_is_from": "the Materials Project"}], "energy_above_that_mixture_meV_per_atom": 25}, "structure": {"cell": {"a": 4.351, "c": 6.793}, "sites": [["Y", "1a", 0, 0, 0], ["Pd", "1b", 0, 0, 0.5], ["Ga", "1c", 0.5, 0.5, 0], ["Ga", "4i", 0, 0.5, 0.2982]], "relaxed_in": "r²SCAN", "before_relaxation": {"source": "a calculated one from the Alexandria database", "space_group": "P4/mmm", "cell": {"a": 4.406, "c": 6.825}, "sites": [["Y", "1a", 0, 0, 0], ["Pd", "1b", 0, 0, 0.5], ["Ga", "1c", 0.5, 0.5, 0], ["Ga", "4i", 0, 0.5, 0.2963]]}}, "notes_on_the_results": {"notes": ["The formation energy is relative to hcp Y (ferromagnetic in r²SCAN, unlike the real metal; the moments lower it by about 40 meV per atom), fcc Pd (ferromagnetic in r²SCAN, unlike the real metal; the moments lower it by about 10 meV per atom) and α-Ga.", "The relaxed crystal is itself among the listed phases, one from Alexandria.", "No moments survive from a start with parallel spins."]}, "run_times": {"relaxation_and_ground_state": ["The learned potential PET-MAD, first guess at the structure, which DFT may not use (7 atoms): 13 s on 4 vCPUs (AMD EPYC).", "r²SCAN single point, 4 runs (7 atoms): from 7 s (256 k-points, light settings) to 16 s (640 k-points) on 4 vCPUs (AMD EPYC), summing to 45 s.", "r²SCAN relaxation (7 atoms, 294 k-points, 4 steps): 13 s on 4 vCPUs (AMD EPYC).", "r²SCAN relaxation (7 atoms, 640 k-points, 4 steps): 13 s on 16 vCPUs (AMD EPYC).", "r²SCAN single point with band energies (7 atoms, 384 k-points, bands at 179 k-points): 19 s on 4 vCPUs (AMD EPYC).", "Together these used 9.5 vCPU-minutes."]}}